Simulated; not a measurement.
{"formula": "SrCu2F6", "space_group": "C2/m", "property": "a calculation that gave no result", "of": {"calculation": "magnetocrystalline anisotropy", "settings": {"functional": "r2SCAN", "self-consistent": false}}, "method": {"name": "magnetocrystalline anisotropy, for the crystal as relaxed in r²SCAN+U (U = 3 eV on Cu)", "program": "dft"}, "notes": ["The remaining notes are on the crystal's structure and ground state.", "In our tests on five chlorides and bromides, the gap in r²SCAN with a U was up to 1.5 eV too narrow. We have tested no fluoride, whose gap may be several eV too narrow.", "r²SCAN+U can choose the wrong magnetic order, or give one to a crystal that really has none.", "With a U, an order of the d orbitals can distort a crystal far more than it really does."], "structure": {"cell": {"a": 5.592, "b": 8.789, "c": 5.224, "beta": 94.15}, "sites": [["Sr", "2a", 0, 0, 0], ["Cu", "4h", 0, 0.3313, 0.5], ["F", "4i", 0.368, 0, 0.2914], ["F", "8j", 0.1632, 0.1852, 0.7168]], "relaxed_in": "r²SCAN+U (U = 3 eV on Cu)", "starting_structure": "a calculated one from the Alexandria database"}, "ground_state": {"method": "r²SCAN+U", "program": "dft", "energy_above_hull_meV_per_atom": 32, "magnetic_order": "antiferromagnetic"}, "notes_on_the_results": {"notes": ["The anisotropy is not settled, since second variation couldn't be solved, and self-consistent runs alone aren't made for an order of so low a symmetry. The finest k-mesh has 45 points, with a smearing of 0.05 eV.", "The remaining notes are on the crystal's structure and ground state.", "The crystal's relaxation began in space group P-31m with 9 atoms in the primitive cell, and didn't keep that symmetry."]}, "run_times": {"this_calculation": ["r²SCAN single point with force-theorem magnetic anisotropy, stopped by an error (18 atoms, 45 k-points, spin-polarised): 30 s on 16 vCPUs (AMD EPYC).", "r²SCAN single point (18 atoms, 45 k-points, spin-polarised): 46 s on 4 vCPUs (AMD EPYC).", "pymatgen, Ewald sums of magnetic dipoles: 2 s on 4 vCPUs (AMD EPYC).", "Together these used 11 vCPU-minutes."]}}